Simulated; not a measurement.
{"formula": "Cd2ZnO3", "space_group": "Imm2", "property": "point defect", "of": {"defect": "Al on Zn's site"}, "method": {"name": "r²SCAN supercell at one k-point, searched from several starting structures in PBEsol, relaxed in VASP, given its energies by single points in our DFT code, corrected for its size, and set against HSE06's band edges", "program": "VASP 6.6.1 for the supercells' structures, with our DFT code for their energies, our DFT code for the band edges and the permittivity, and pydefect 0.10.1 for the correction", "known_error": "Twenty donors' levels were 0.15 eV from measured ones on average, but the seven deeper than 0.1 eV were 0.4 off and the worst 1.4; formation energies were 0.5 eV off for Schottky and Frenkel pairs, nearly all in halides, and a like calculation of neutral oxygen vacancies was 0.8 eV off. All those tests but the oxygen vacancies' had VASP's energies for the supercells, and not our DFT code's. The cells weren't relaxed again in our DFT code, which would usually change the energies only slightly."}, "notes": ["The remaining notes are on the crystal's structure and ground state.", "The gap of an oxide of Zn, Cd, In or tetravalent Sn in r²SCAN is often half the real one."], "caution": "Some of these results are doubtful; see the notes after them.", "structure": {"cell": {"a": 3.42, "b": 10.414, "c": 4.924}, "sites": [["Cd", "4d", 0, 0.3369, 0], ["Zn", "2a", 0, 0, 0.0044], ["O", "2b", 0, 0.5, 0.7157], ["O", "4d", 0, 0.1548, 0.7773]], "relaxed_in": "r²SCAN", "starting_structure": "a calculated one from the Alexandria database"}, "values": {"host_band_gap_eV": 1.26, "stable_charges": [1, 0], "further_charges_may_be_stable": true, "transition_levels": [{"charges": "+1/0", "above_valence_band_eV": 1.25, "below_conduction_band_eV": 0.01, "kind": "shallow donor"}], "formation_energy_with_fermi_level_at_valence_band_top_eV": {"+1": -1.99, "0": -0.74}, "formation_energy_with_fermi_level_in_mid_gap_eV": -1.36, "growth_for_these_energies": {"favours_the_defect": "most", "chemical_potentials_from_elements_at_0_K_eV": {"Al": -4.73, "Zn": -0.76}, "in_equilibrium_with": ["the phases into which the crystal would decompose, in its place", "elemental Cd", "solid CdO from the Materials Project", "solid ZnO from the Materials Project", "solid ZnAl₂O₄ from the Materials Project"]}}, "ground_state": {"method": "r²SCAN", "program": "our DFT code", "energy_above_hull_meV_per_atom": 77, "magnetic_order": "none"}, "notes_on_the_results": {"notes": ["Its formation energy is below zero at every Fermi level, so either the crystal takes up this defect in bulk, or a competing phase that would limit it isn't listed.", "Charges from +1 to −1 were calculated, in a supercell of 54 atoms whose images lie 10.3 Å apart. There, at one mean-value k-point, away from Γ, VASP relaxed ten defect structures with PBEsol, and then, with r²SCAN, the best at each charge that the defect held. A relaxation stops, often at its first step in the second functional, once it is predicted to gain under 4 meV more in the first or 8 meV in the second, and that gain is counted. One that runs out of steps may have up to 50 meV left. The size correction (after Kumagai and Oba) uses a static permittivity of 11.1 to 11.8 by axis, from our DFT code's perturbation theory with r²SCAN. That functional gives this crystal a direct gap of only 0.23 eV, so the permittivity is a rough one, from a coarse k-mesh that avoids the points of high symmetry.", "Aligned by the mean electrostatic potential, HSE06's valence-band top lies 0.74 eV below r²SCAN's, and its conduction-band bottom 0.31 eV above r²SCAN's, whose gap is 0.22 eV with the supercell's settings. Unless it is said below, a deep level stays put while those edges move, so its depth changes by that edge's shift.", "The formation energies and levels are from single points in our DFT code with r²SCAN, at the same k-point, on the structures that VASP relaxed: the perfect cell's and the defect's at a charge of +1. The elements' energies are our DFT code's too, as the chemical potentials are. The structures, the spins, the orbitals that decide which states count and the band masses are VASP's. So are r²SCAN's own gap and band edges above.", "The level (+1/0) is shallow: no deeper state of its electron was found by a search that began in PBEsol, and a hydrogen-like model with a calculated band mass of 0.1 free-electron masses binds it by roughly 0.011 eV.", "At a charge of +1, it has 4 O at 1.78 to 1.81 Å, where Zn had 4 O at 1.96 to 2.00 Å.", "These energies put the crystal 77 meV per atom above its competing phases of other formulas, so it is taken as level with them, which narrows the chemical potentials' range or fixes them.", "At a charge of −1 the extra electrons spread widely from each of the search's usual starting structures that settled in PBEsol, whose conduction band lies too low. So four distorted starting structures were relaxed again at a k-point where that band lies 0.87 eV higher. None gave a settled structure with those electrons localised in the gap. A DX centre isn't ruled out.", "O₂ is taken as no richer than at 1000 K and 1 bar, and all else is at 0 K. No growth is in equilibrium with so unstable a crystal. Its own atoms' chemical potentials are on average 0.08 eV higher than those that are used, and one element's may be many times that, which would shift the formation energies, but not the levels.", "With so narrow a gap in r²SCAN the bands are far from parabolic, so the band mass is rough, and so is a shallow level's depth. Only the nearest neighbours are listed, so longer bonds may be left out."]}, "run_times": {"this_property": ["Our DFT code, r²SCAN single point (6 atoms, 120 k-points): 5 s on 4 vCPUs (Intel Xeon 6975P-C).", "Our DFT code, HSE06 single point (6 atoms, 243 k-points): 35 s on 16 vCPUs (AMD EPYC).", "Our DFT code, r²SCAN single point with band energies (6 atoms, 243 k-points, bands at 4 k-points): 11 s on 4 vCPUs (Intel Xeon 6975P-C).", "Our DFT code, r²SCAN DFPT permittivity and Born charges with their ground state (6 atoms, 135 k-points): 6.2 min on 4 vCPUs (AMD EPYC 7R32).", "Our DFT code, r²SCAN DFPT Γ-point phonons with their ground state (6 atoms, 135 k-points): 12 min on 4 vCPUs (Intel Xeon 6975P-C).", "pydefect, finite-size charge corrections, 9 runs: 2 to 3 s each on 4 vCPUs (AMD EPYC), summing to 21 s.", "Our DFT code, r²SCAN single point, 2 runs (54 atoms, 1 k-point): 19 s (charged cell) and 21 s on 4 vCPUs (Intel Xeon).", "Its runs, timed or not, include those on the perfect crystal, and any on an element, but not those behind its hull of competing phases."]}}